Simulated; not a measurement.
{"fragment": "chd", "formula": "C6H8", "covered_by": "PF3*, 3 in the cell, or 2.9 a nm²", "abbreviations": {"chd": "1,3-cyclohexadiene, C6H8"}, "face": "Ir(111)", "about": "Part of a network of reactions for the thermal atomic layer deposition of Ir on itself. The slab was cut from the crystal at rev-vdW-DF2's lattice (a = 3.859 Å), and is 11.1 Å thick, with its lowest 67% of atoms held. In rev-vdW-DF2's tests of this slab with Cl, CO and an adatom, a finer k-mesh than the energies' moved an energy of adsorption by up to 0.02 eV (1.0%), a wider cell (where the site was the same) by 0.05 eV (2.3%), and more held layers by 0.06 eV (2.9%), where the percentages are of those energies' mean size.", "method": "Plane-wave PAW DFT in our DFT code. rev-vdW-DF2 made the structures and vibrations, from starts that learned potentials proposed, and r²SCAN+rVV10, optB88-vdW and RPBE are single points on those structures. optB88-vdW is close kin to rev-vdW-DF2, so their agreement shows little. RPBE has no dispersion, so it binds large fragments too weakly, to the slab and to each other. A star marks what is adsorbed. Energies are electronic, with no zero-point energy unless they say so. PET-MAD ran with D3 dispersion. The slab is Ir96, with its lowest 64 atoms held, in a cell of 1.03 nm² by 27.5 Å, with a dipole correction. Its k-mesh is 2×2 shifted for structures and 3×3 shifted for energies, which are extrapolated from a Gaussian smearing of 0.2 eV. Each energy had a search for lower electronic states. rev-vdW-DF2's also tested for a magnet, and the other methods have spin only where it found one. In a bond or a structure the slab's atoms are marked (s) and the layer's (l), and z is from the slab's highest atom under the layer alone. Atoms count as bonded within 1.22 times the sum of their covalent radii plus 0.1 Å, and hollows of different stacking aren't told apart. Wavenumbers are with the slab held still, so by the reduced mass the stretch of a bond to one of its atoms is too low, by up to about half where that atom is much the lighter. The layer is held still too, so the stretch of a heavy atom's bond to one of its light atoms can be several times too low. The layer's copies are spectators, and whatever the equation names is added to them. Every structure has that same count, which stay whole on the slab but are arranged anew, and its energy is taken against the layer alone, as its own search arranged it, which needn't be the lowest way. What is added can squeeze the spectators into the rest of a small cell, which can cost more than on a wide face at this coverage. Only a metal atom that is added, bare or in a complex, may bond to spectators, and not if one of its ligands is their like. Any other bond to one counts as another species, and so as another step. Whether such a layer would form, or last at a process's temperature, isn't tested here.", "the_layer_alone_in_rev-vdW-DF2": {"copies_by_their_bonds": {"P to 1 Ir": 3}}, "known_errors": ["Against 9 binding energies of H, O and small molecules on Ru, Rh and Ir, derived from measurements, the mean absolute error was 0.33 eV (29% of the mean size) in rev-vdW-DF2, 0.49 (43%) in r²SCAN+rVV10, 0.33 (29%) in optB88-vdW and 0.29 (25%) in RPBE. In rev-vdW-DF2, all of them were too strong. RPBE's error is mostly that of NH₃ and two alkanes, which it binds too weakly or not at all. In rev-vdW-DF2, 7 differences between them of over 0.2 eV (0.61 on average) were 25% off, and 100% had the right sign. So rev-vdW-DF2 missed our pass mark (0.2 eV and 25%, with differences under 50% off and 85% right in sign). Trends between faces are barely tested. No measured case had a halogen, a precursor or a large ligand, or was on Mo or a compound.", "That check is of clean faces. Among spectators only two values were checked, water's binding among O on Ru and CO's barrier to burning among O on Rh (with 0.44 of a layer, against the measured 0.5), and the mean absolute error was 0.18 eV (20% of the mean size) in rev-vdW-DF2, 0.33 (37%) in r²SCAN+rVV10, 0.18 (21%) in optB88-vdW and 0.27 (30%) in RPBE. These are too few for a pass.", "A lower arrangement may exist. A fragment that is no step's reactant has seldom had such a start.", "Of 161 random states and tops on covered faces, a search twice as long from another seed found one lower by over 0.1 eV for 29 (18%), by 1.12 eV at most, and only a higher one for 25. It found one for 1 of the 2 that had none.", "In 14 random cases with no spin in the narrower cells, VASP's r²SCAN+rVV10 gave the saddles' heights over their two ends within 0.008 eV of this program's on average (1.0% of their mean size), and 0.04 eV at worst."], "search": "The learned potential PET-MAD relaxed 72 starts, and then 32 changes to the lowest. Some were set aside, as it broke up (1 start). Another learned potential relaxed the lowest again. DFT relaxed 5 of the proposed structures.", "reaction": "chd(g) → chd*", "its_energy_eV": {"covered": {"rev-vdW-DF2": -2.32, "r²SCAN+rVV10": -2.72, "optB88-vdW": -2.26, "RPBE": -0.19, "range": "2.53 eV, 135% of their mean size (0.46 eV without RPBE)", "signs": "agree"}, "clean": {"rev-vdW-DF2": -2.53, "r²SCAN+rVV10": -2.96, "optB88-vdW": -2.38, "RPBE": -0.81}}, "rise_from_the_clean_face_eV": {"rev-vdW-DF2": 0.21, "r²SCAN+rVV10": 0.24, "optB88-vdW": 0.13, "RPBE": 0.62, "range": "0.49 eV, 163% of their mean size (0.11 eV without RPBE)", "signs": "agree"}, "in_rev-vdW-DF2": {"bonded": "C to 1 Ir (×4)", "bonded_on_the_clean_face": "C to 1 Ir (×4)", "bonds_to_the_slab_Å": {"C1–Ir(s)": [2.15], "C3–Ir(s)": [2.23], "C5–Ir(s)": [2.19], "C13–Ir(s)": [2.16]}, "own_bonds_Å": {"C1–C3": 1.47, "C3–C5": 1.43, "C5–C7": 1.51, "C7–C10": 1.52, "C1–C13": 1.5, "C10–C13": 1.53}, "bader_charge_e": -0.03, "bader_charges_e": {"C1": -0.08, "C3": -0.09, "C5": -0.07, "C7": 0.04, "C10": 0.04, "C13": -0.09}, "work_function_eV": {"the_layer_alone": 5.55, "with_it": 4.9}, "wavenumbers_cm-1": "131 135 180 232 247 355 411 446 518 540 591 714 819 846 864 880 891 930 955 979 1046 1063 1070 1123 1138 1192 1232 1283 1311 1319 1355 1370 1400 1418 2544 2873 2944 2991 3002 3024 3029 3066", "to_the_nearest_spectators_Å": ["H14–F(l) 2.23", "H4–F(l) 2.38", "H2–P(l) 2.84"], "structure_Å": "C1 0.00 0.00 1.87; H2 -0.07 0.87 2.53; C3 1.32 -0.65 1.92; H4 2.19 -0.02 2.12; C5 1.47 -2.07 2.08; H6 2.48 -2.42 2.33; C7 0.35 -2.91 2.63; H8 0.70 -3.44 3.53; H9 0.11 -3.74 1.91; C10 -0.92 -2.11 2.92; H11 -0.82 -1.64 3.92; H12 -1.79 -2.78 2.97; C13 -1.15 -0.97 1.93; H14 -2.05 -0.42 2.19; Ir(s) -0.04 0.73 -0.16; Ir(s) 1.38 -1.65 -0.07; Ir(s) -1.43 -1.60 -0.12; F(l) -4.09 -0.55 3.10; F(l) 3.53 1.77 2.92; P(l) -1.50 3.30 2.14"}, "run_times": ["a search for a fragment's layers with the learned potential PET-MAD (128 atoms): 2,328 s on 16 vCPUs (AMD EPYC).", "anneals by molecular dynamics, and relaxations with a learned potential, and not DFT (108 atoms): 124 s on one shared H100.", "relaxations with a learned potential, and not DFT, 2 runs (108 to 122 atoms): 2 s each on one shared H100.", "rev-vdW-DF2 relaxation of a slab in our DFT code, 10 runs (108 to 122 atoms): 72 to 227 s each on 16 vCPUs (AMD EPYC, Intel Xeon).", "rev-vdW-DF2 single point on a slab in our DFT code, with a search for lower electronic states, 3 runs (108 to 122 atoms): 36 to 1,502 s each on 16 vCPUs (AMD EPYC, Intel Xeon).", "a search for a fragment's poses with the learned potential PET-MAD (110 atoms): 284 s on 16 vCPUs (AMD EPYC).", "a search for a fragment's poses among spectators with the learned potential PET-MAD (122 atoms): 557 s on 16 vCPUs (AMD EPYC).", "r²SCAN+rVV10 single point on a slab in our DFT code, with a search for lower electronic states, 2 runs (108 to 122 atoms): 253 to 315 s each on 16 vCPUs (AMD EPYC).", "optB88-vdW single point on a slab in our DFT code, with a search for lower electronic states, 2 runs (108 to 122 atoms): 64 to 124 s each on 16 vCPUs (AMD EPYC, Intel Xeon).", "RPBE single point on a slab in our DFT code, with a search for lower electronic states, 2 runs (108 to 122 atoms): 71 to 136 s each on 16 vCPUs (AMD EPYC).", "rev-vdW-DF2 force constants of an adsorbate by finite differences in our DFT code, 3 runs (122 atoms): 584 to 1,228 s each on 16 vCPUs (AMD EPYC)."]}